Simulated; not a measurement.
{"formula": "LiBaCeO3", "space_group": "Cmcm", "property": "altermagnetism and spin splitting", "method": {"name": "r²SCAN+U (U = 1 eV on Ce)", "program": "dft", "known_error": "Its classing of a given order agreed with a second analysis for all 137 antiferromagnets in our tests, so it is as sure as the calculated order and structure."}, "notes": ["The remaining notes are on the crystal's structure and ground state.", "In our tests on UO₂, CeO₂ and CeF₃, the gap in r²SCAN+U was about 1 to 3 eV too narrow (against the measured gaps in Chen and Kaltsoyannis, J. Phys. Chem. C 126, 11426, 2022; Lukens et al., Chemical Science, 2023; and Itoh et al., Journal of Luminescence, 2009).", "r²SCAN+U can choose the wrong magnetic order, or give one to a crystal that really has none."], "structure": {"cell": {"a": 3.621, "b": 11.587, "c": 9.184}, "sites": [["Li", "4c", 0, 0.4703, 0.25], ["Ba", "4c", 0, 0.745, 0.25], ["Ce", "4a", 0, 0, 0], ["O", "4c", 0, 0.0636, 0.25], ["O", "8f", 0, 0.3789, 0.079]], "relaxed_in": "r²SCAN+U (U = 1 eV on Ce)", "starting_structure": "a calculated one from the Alexandria database"}, "values": {"is_altermagnet": false, "largest_spin_moment_within_a_sphere_μB": 0.92, "best_other_order_less_best_altermagnet_meV_per_magnetic_atom": -1.2}, "ground_state": {"method": "r²SCAN+U", "program": "dft", "energy_above_hull_meV_per_atom": 18, "magnetic_order": "antiferromagnetic"}, "notes_on_the_results": {"notes": ["In the calculated order, spins are opposed in all of the Ce–Ce pairs at 3.62 Å and in all at 4.59 Å. The real crystal's pattern can be another.", "It isn't an altermagnet, since a translation takes one spin's atoms to the other's, which makes the two spins' bands the same at every k-point. Of the orders that were searched, the best altermagnet lies 1.2 meV per Ce higher. That compares the best order of each sort on the structure and k-points of the search's rougher runs, and so leaves out what each gains by relaxing."]}}